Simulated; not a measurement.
{"formula": "BaMg12", "space_group": "I4/mmm", "property": "surface energy and work function", "of": {"face": "(1 0 0)", "terminations": ["half a plane of Mg, with Mg at 0.84 Å and 4 Mg at 1.13 Å beneath it as cut", "half a plane of Mg, with BaMg4 at 1.52 Å beneath it as cut"]}, "method": {"name": "r²SCAN on a slab", "program": "dft", "known_error": "In our r²SCAN tests, work functions were 0.2 eV too low on average and up to 0.7 (37 faces of 16 crystals), and five elements' mean surface energies within 21% of measurement; compounds' are untested."}, "notes": ["The surface stress is rough: in our test on one face of a metal, it went from 0.8 to 1.9 N/m with the mesh and the thickness.", "The cut leaves half of one plane on each side, and a face that ends in a whole plane can have very different values.", "The cut breaks 29.5 Mg–Mg (3.03 to 3.66 Å) and 11.9 Ba–Mg (3.77 to 4.02 Å) bonds per nm², for the two new faces together.", "The slab's two sides differ, so its energy and stress are their means, and any pair of numbers is in the order of the terminations.", "The slab is bare and stoichiometric. A learned potential (PET-OMat) chose its cut and starting positions, from which r²SCAN relaxed it, with its middle held. A reconstruction may have been missed, and no other thickness was tried."], "structure": {"cell": {"a": 10.571, "c": 5.941}, "sites": [["Ba", "2a", 0, 0, 0], ["Mg", "8f", 0.25, 0.25, 0.25], ["Mg", "8i", 0.3567, 0, 0], ["Mg", "8j", 0.2773, 0.5, 0]], "relaxed_in": "r²SCAN", "starting_structure": "a calculated one from the Open Quantum Materials Database", "slab": {"atoms": 52, "thickness_A": 10.6, "surface_cell": {"a": 5.94, "b": 21.14, "gamma": 90.0}}}, "values": {"mean_surface_energy_J_per_m2": 0.77, "work_function_eV": [3.76, 3.31], "mean_tensile_surface_stress_averaged_over_directions_N_per_m": 0.3, "outer_atoms_move_out_from_slab_middle_A": [{"Mg": -0.28}, {"Mg": -0.31}]}, "ground_state": {"method": "r²SCAN", "program": "dft", "energy_above_hull_meV_per_atom": 10, "magnetic_order": "none"}, "notes_on_the_results": {"notes": ["Another cut of this face gives 0.73 J/m², as the mean of its two sides."]}, "run_times": {"this_property": ["The learned potential PET-OMat, first guess at the structure, which DFT may not use (13 atoms): 10 s on 4 vCPUs (AMD EPYC).", "The learned potential PET-OMat, screening and relaxations of candidate slabs, 3 runs (at most 112 atoms): from 50 s (1 face) to 3.0 min (12 faces) on 16 vCPUs, summing to 5.4 min.", "r²SCAN relaxation in a fixed cell, 6 runs (cell with vacuum): from 24 s (26 atoms, 28 k-points, 4 steps) to 2.2 min (52 atoms, 14 k-points, 4 steps) on 16 vCPUs, summing to 7.1 min.", "r²SCAN single point, 11 runs: from 21 s (13 atoms, 637 k-points) to 1.9 min (52 atoms, 40 k-points, cell with vacuum) on 16 vCPUs, summing to 8.7 min.", "Together these used 5.7 vCPU-hours.", "These runs were for 6 cuts of its faces together."]}}